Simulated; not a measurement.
{"formula": "RbSbOSe", "space_group": "Cc", "property": "refractive index and optical absorption", "method": {"name": "r²SCAN+rVV10 by independent particles, moved to HSE06's gap, without excitons, local fields, phonons or spin–orbit coupling", "program": "dft", "known_error": "In our tests on 54 crystals with direct gaps over 1.2 eV, it missed the refractive index measured below the gap by 3% on average, while Abbe numbers were about a quarter too high, and absorption near the edge was often only half the measured."}, "notes": ["If p, d or f levels of Sb form a band edge, spin–orbit coupling mixes them, which can brighten a weak or forbidden transition, though not one that parity forbids, and can shrink the spread between polarisations.", "The onsets share the error of HSE06's gap. In our tests on 150 semiconductors to which it gave 1 to 4 eV, HSE06 missed the measured gap by 0.3 eV on average, and was up to about 1 eV too narrow in ionic ones.", "Coordinates of k are in the reciprocal axes of the conventional cell.", "The remaining notes are on the crystal's structure and ground state.", "The gap in r²SCAN+rVV10 is typically 20 to 30% too narrow, by our tests.", "With spin–orbit coupling a gap in r²SCAN+rVV10 is usually too narrow, so it needn't be nearer the real one than the gap without."], "caution": "Some of these results are doubtful; see the notes after them.", "structure": {"cell": {"a": 7.435, "b": 11.333, "c": 5.871, "beta": 113.4}, "sites": [["Rb", "4a", 0, 0.1314, 0], ["Sb", "4a", 0.0398, 0.4361, 0.7442], ["O", "4a", 0.2148, 0.4969, 0.0907], ["Se", "4a", 0.3119, 0.1159, 0.6549]], "relaxed_in": "r²SCAN+rVV10", "starting_structure": "a calculated one from the Open Quantum Materials Database"}, "values": {"refractive_index_at_long_wavelengths": 2.19, "electronic_permittivity": 4.77, "refractive_index_at_589_nm": 2.34, "refractive_index_at_589_nm_by_polarisation": {"nearly perpendicular to the bc plane": 2.21, "along b": 2.27, "at 5° from c": 2.53}, "birefringence_at_long_wavelengths": 0.23, "birefringence_at_589_nm": 0.326, "abbe_number": 8.7, "onset_of_direct_absorption_at_1_per_μm_eV": 2.86, "onset_above_band_gap_eV": 0.14, "onset_of_direct_absorption_at_10_per_μm_eV": 3.3, "direct_absorption_at_589_nm_per_μm": 0, "efficiency_of_an_ideal_solar_cell_0.5_μm_thick_by_direct_absorption_percent": 5.8}, "ground_state": {"method": "r²SCAN+rVV10", "program": "dft", "energy_above_hull_meV_per_atom": 39, "magnetic_order": "none"}, "notes_on_the_results": {"notes": ["Every transition is moved up by 0.60 eV, which makes the least direct gap 2.82 eV, as in HSE06. The band gap in HSE06 is 2.72 eV, and without phonons nothing is absorbed between the two.", "The transition across r²SCAN+rVV10's least direct gap, at the zone-boundary point k = (0, 1, 0), is weak: its Kane energy 2|p|²/m is 0.17 eV, as a mean over polarisations. The first transition at that point whose mean Kane energy is 1 eV or more lies 0.48 eV higher.", "Some polarisation reaches 1 per μm at 2.83 eV, and at 3.17 eV all of them do, a spread of 0.34 eV. The first polarisation lies along b and the last at 40° from a, 90° apart.", "Up to 10 eV, the mean ε₂, smoothed by 0.1 eV, has peaks of 4.7 at 4.0 eV and 6.4 at 5.1 eV.", "Sunlight (AM1.5G) offers 3.8 mA/cm² above the band gap of 2.72 eV, of which a film 500 nm thick on a mirror, with no reflection at its front, absorbs 2.6 by direct transitions. With only the radiative loss of a perfect absorber with that gap, a film's efficiency would be 5.8%.", "Spin–orbit coupling, which is left out, narrows the least direct gap by 0.06 eV, and may move the onsets by as much."]}, "run_times": {"this_property": ["HSE06 single point with band energies (8 atoms, 45 k-points, bands at 8 k-points): 18 s on 16 vCPUs (Intel Xeon).", "r²SCAN+rVV10 single point with independent-particle optics (8 atoms, 80 k-points, 87 bands, k·p interpolation between the k-points): 77 s on 4 vCPUs (Intel Xeon).", "r²SCAN+rVV10 single point with independent-particle optics (8 atoms, 80 k-points, 1 k-point for the optics, 16 empty bands): 60 s on 4 vCPUs (Intel Xeon).", "Together these used 14 vCPU-minutes."]}}